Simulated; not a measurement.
{"formula": "BaIr2PdGa4", "space_group": "R-3m", "property": "orbital make-up of the electronic states", "method": {"name": "r²SCAN, with Löwdin's projections of the states", "program": "our DFT code", "known_error": "In our tests on 61 crystals, our DFT code and VASP agreed within 0.05 eV on a centre and 1 point on a share nine times in ten, but another choice of orbitals often changes a share by 10 to 60% of itself, and typically moves a centre by 0.1 eV, or by 0.3 for an early metal's d and 0.7 for a metal's p."}, "notes": ["Our DFT code projects the states on free atoms' orbitals, made orthogonal by Löwdin's method, and our own script averages over energy, so counts and shares are approximate.", "A shell's centre is the mean energy of the middle 80% of its filled states, over all its element's atoms, and its marks are the means around their 10% and 90% points. Its count includes its share of the bonds, so a formally empty shell has one too.", "Energies are from the Fermi level, and states are counted down to −12 eV, or −17 for Ba 5p, Ga 4s and Ga 4p. A shell may have gaps between its marks, so its centre is a mean and needn't be a level. Weight in a distant band can pull a mark far out, and the centre too.", "Densities of states are of both spins, and are converged to about 5%, except beside narrow peaks and in dips. Those at the Fermi level are averaged over about 0.1 eV, so beside a steep edge they take in its tail.", "The rest of the states lies in shells that aren't named, such as most elements' outer s, or in no orbital, as between the atoms. Most metals' empty p shells aren't projected on, so their neighbours' counts and shares take in part of that weight.", "The empty d shell of Ba is projected on for the shares, and not for the counts.", "The d shell of Ba is wide enough to take in part of the neighbours' states, so its weight at the Fermi level can be too high.", "These states are calculated without spin–orbit coupling, which would split Ba 5p and Ir 5d."], "values": {"filled_shells": {"Ba 5p": {"electrons_per_atom": 5.9, "centre_eV": -13.6, "lower_mark_eV": -13.9, "upper_mark_eV": -13.0}, "Ir 5d": {"electrons_per_atom": 8.1, "centre_eV": -2.71, "lower_mark_eV": -5.2, "upper_mark_eV": -1.1}, "Pd 4d": {"electrons_per_atom": 9.2, "centre_eV": -3.89, "lower_mark_eV": -6.3, "upper_mark_eV": -1.9}, "Ga 4s": {"electrons_per_atom": 1.2, "centre_eV": -6.77, "lower_mark_eV": -9.7, "upper_mark_eV": -2.2}, "Ga 4p": {"electrons_per_atom": 2.2, "centre_eV": -3.71, "lower_mark_eV": -8.6, "upper_mark_eV": -0.7}}, "states_at_the_fermi_level_per_eV_per_atom": 0.32, "mean_states_per_eV_per_atom_in_ranges_from_the_fermi_level": {"−1.5 to 0 eV": 0.48, "−0.3 to 0 eV": 0.38, "0 to 0.3 eV": 0.29, "0 to 1.5 eV": 0.41}, "shares_at_the_fermi_level_percent": {"Ga 4p": 37, "Ir 5d": 30, "Ba 5d": 16, "Pd 4d": 6, "Ga 4s": 4, "the rest": 8}, "states_at_the_fermi_level_per_eV_per_atom_of_its_element": {"Ba 5d": 0.4, "Ir 5d": 0.38, "Pd 4d": 0.15, "Ga 4s": 0.027, "Ga 4p": 0.23}}, "structure": {"cell": {"a": 4.268, "c": 28.902}, "sites": [["Ba", "3a", 0, 0, 0], ["Ir", "6c", 0, 0, 0.2247], ["Pd", "3b", 0, 0, 0.5], ["Ga", "6c", 0, 0, 0.1326], ["Ga", "6c", 0, 0, 0.4108]], "relaxed_in": "r²SCAN", "starting_structure": "a calculated one from the Alexandria database"}, "ground_state": {"method": "r²SCAN", "program": "our DFT code", "energy_above_hull_meV_per_atom": 82, "magnetic_order": "none"}, "notes_on_the_results": {"notes": ["Within 1.5 eV of the Fermi level the density of states, per eV and atom and averaged over about 0.1 eV, is highest (0.75) at −1.30 eV. Within 1.5 eV of the Fermi level it is lowest (0.27) at +0.15 eV."]}, "run_times": {"this_property": ["Our DFT code, r²SCAN single point with density of states, 2 runs (8 atoms, 10×10×10 k-mesh, 18×18×18 k-mesh for the density of states): 28 to 29 s each on 16 vCPUs (AMD EPYC).", "Of these, the runs added for the analysis of the shells (methods run: r²SCAN) used 7.5 vCPU-minutes.", "Of these, the runs added for the analysis of the Fermi level (methods run: r²SCAN) used 7.7 vCPU-minutes.", "A calculation may also rest on runs that weren't added for it."]}}